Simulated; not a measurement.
{"formula": "CdSnP2", "space_group": "I-42d", "property": "an insulator's optical gap, which is its quasiparticle gap less the exciton's binding", "method": {"name": "G₀W₀ with the Wannier–Mott model, starting from the crystal as relaxed in r²SCAN+rVV10", "program": "dft", "as_run": ["Optical gap by G₀W₀, with the Wannier–Mott model in place of the Bethe–Salpeter equation, in the DFT code, from r²SCAN's states on its structure from r²SCAN+rVV10. Spin–orbit coupling, phonons and the ions' screening are left out."], "by_quantity": ["optical gap: G₀W₀ and the Wannier–Mott model, for the lowest exciton, which may be dark or indirect; with the binding by the Wannier–Mott model"], "in_general": "The lowest singlet exciton's binding energy is taken off G₀W₀'s gap from r²SCAN, which copper can make 1 eV too low. Spin–orbit coupling, phonons and the ions' screening are left out. The result missed 45 measured optical gaps above 3 eV by 0.4 eV on average, against HSE06's 0.8. It was 0.3 eV too high in d⁰ and f⁰ oxides under 5 eV, probably partly because our basis is incomplete, and averaged 0.3 too low above 5 eV. The DFT code calculates the quasiparticle levels and solves the equation. Our own scripts extrapolate both in k-points and basis, subtract the binding from the gap, and use the Wannier–Mott formula for an exciton that is too wide.", "caveats": ["No parameter was fitted to measurement, but r²SCAN is G₀W₀'s usual start here because it came nearest to measured gaps in tests, which may have included this crystal."]}, "notes": ["Optical gap by G₀W₀, with the Wannier–Mott model in place of the Bethe–Salpeter equation, in the DFT code, from r²SCAN's states on its structure from r²SCAN+rVV10. Spin–orbit coupling, phonons and the ions' screening are left out."], "values": {"optical_gap_by_G₀W₀_and_the_Wannier–Mott_model_in_eV": "1.16 (with the binding by the Wannier–Mott model)", "energy_of_the_lowest_direct_exciton_by_G₀W₀_and_the_Wannier–Mott_model_in_eV": 1.16, "excess_of_the_least_direct_gap_over_the_band_gap_by_G₀W₀_before_the_exciton_in_eV": 0, "binding_energy_of_the_exciton_that_the_optical_gap_counts_in_eV": "0.01 (by the Wannier–Mott model)", "band_gap_by_G₀W₀_before_the_exciton_in_eV": 1.17, "is_found_to_have_a_dark_or_weak_lowest_exciton_with_no_bright_line_within_0.4_eV_(counted_as_no_if_its_brightness_isn't_calculated)": false}, "structure": {"cell": {"a": 5.911, "c": 11.551}, "sites": [["Cd", "4a", 0, 0, 0], ["Sn", "4b", 0, 0, 0.5], ["P", "8d", 0.2571, 0.25, 0.125]], "relaxed_in": "r²SCAN+rVV10", "starting_structure": "a calculated one from the Materials Project"}, "notes_on_the_results": {"notes": ["Band gap by G₀W₀: 1.17 eV, direct, at Γ.", "The bands' curvature at r²SCAN's least direct gap suggests an exciton with a radius of 110 Å, too wide for the equation's k-meshes, so the equation wasn't tried. The Wannier–Mott model stands in, with r²SCAN's masses and an electronic permittivity of 10.62 by perturbation theory. It gives a binding energy of 0.01 eV. The exciton's brightness isn't calculated.", "Optical gap: 1.16 eV, with a numerical error of about 0.06 eV.", "Spin–orbit coupling changes r²SCAN's gap by under 0.02 eV, which isn't included."], "on_the_method": {"caveats": ["The bands' curvature at r²SCAN's least direct gap suggests an exciton with a radius of 110 Å, too wide for the equation's k-meshes, so the equation wasn't tried. The Wannier–Mott model stands in, with r²SCAN's masses and an electronic permittivity of 10.62 by perturbation theory. It gives a binding energy of 0.01 eV."], "uncertainty_of_the_calculation": {"optical gap": "0.06 eV"}}}, "run_times": {"this_calculation": ["G₀W₀@r²SCAN quasiparticle energies with their ground state, 5 runs (8 atoms): from 39 s (4 k-points, 502 bands, 100 eV screening cutoff) to 66 min (4 k-points, 1,973 bands, 260 eV screening cutoff) on 4 vCPUs, summing to 77 min.", "G₀W₀@r²SCAN quasiparticle energies with their ground state (8 atoms, 75 k-points, 502 bands, 100 eV screening cutoff): 4.2 min on 16 vCPUs (AMD EPYC).", "r²SCAN+rVV10 single point with band energies (8 atoms, 147 k-points, bands at 11 k-points): 18 s on 4 vCPUs (AMD EPYC).", "r²SCAN single point, 2 runs (8 atoms): 5 s (75 k-points) and 7 s (200 k-points) on 4 vCPUs (AMD EPYC).", "r²SCAN single point with band energies, 3 runs (8 atoms): from 8 s (147 k-points, bands at 3 k-points) to 18 s (200 k-points, bands at 53 k-points) on 4 vCPUs (AMD EPYC), summing to 41 s.", "r²SCAN DFPT permittivity and Born charges with their ground state (8 atoms, 245 k-points, 1,200-point non-uniform k-mesh for the field's response in a reduced basis): 7.0 min on 16 vCPUs (AMD EPYC).", "r²SCAN+SOC single point with band energies (8 atoms, 75 k-points, with a search for the band edges over many further k-points): 24 s on 16 vCPUs (AMD EPYC).", "Together these used 8.3 vCPU-hours."]}}